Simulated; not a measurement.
{"molecule": "TaHCl2", "what": "How dichlorohydridotantalum ionises, takes up an electron and breaks into ions, in the gas", "formula": "HCl2Ta", "about": "Each species is calculated as one molecule in vacuum, in its lowest form found. Molecules are chosen to fill series, and some have never been made.", "series": ["The ions of MHCl2, in the gas", "The ions of TaCl2X, in the gas", "The ions of TaHₙCl2, in the gas", "The ions of TaH₃₋ₙClₙ, in the gas", "The ions of TaHClₙ, in the gas", "Ions by the loss of H from MHCl2, in the gas", "Ions by the loss of X from TaCl2X, in the gas", "Ions by the loss of H from TaH₃₋ₙClₙ, in the gas", "Ions by the loss of H from TaHClₙ, in the gas", "Ions by the loss of Cl from MHCl2, in the gas", "Ions by the loss of Cl from TaCl2X, in the gas", "Ions by the loss of Cl from TaHₙCl2, in the gas", "Ions by the loss of Cl from TaH₃₋ₙClₙ, in the gas", "Ions by the loss of Cl from TaHClₙ, in the gas"], "method": {"program": "PySCF 2.15.1, with density fitting. Our own code converges most of its orbitals, by direct minimisation, moves the atoms, and does some of its sums in a faster order.", "structures": "Relaxed in ωB97X-D3(BJ) and def2-TZVP (def2-SVP on C and H past 12 atoms), with core potentials beyond Kr, and with diffuse s and p functions for an anion. Differences of its forces gave the harmonic vibrations. Hirshfeld's charges and spins rest on spherical, spin-restricted Hartree–Fock atoms in their ground configurations, with fractional fillings.", "search": "A neutral's shapes, conformers and spins were searched with the learned potential OrbMol-v2, and then with DFT. Each ion was relaxed in its likely spins, first in def2-SVP, from the neutral's structure, from forms that the potential proposed and, with up to 8 atoms, from stretched and bent ones. It's the lowest form that any start reached, even if its bonds changed. Other isomers weren't searched for, and may lie lower.", "energies": "Differences of single points on those structures, with all electrons and scalar relativity (X2C), in x2c-TZVPPall with diffuse s, p and d functions (on H, x2c-TZVPall with a diffuse s). Each electronic state is the lowest found in ωB97X-D3(BJ), and the other methods start from it. Open shells are unrestricted, and so is a singlet where that was found to lower it. The main method is ωB97M-V, whose VV10 term is added after convergence, and B2GP-PLYP is a double hybrid. Each species has the spin that is lowest in ωB97M-V, unless all three other functionals put another lower. PBE0, and r²SCAN more so, tend to spread a hole or an extra electron too widely, which makes such ions too stable. An anion counts only if it holds its electron, in ωB97M-V and at its own structure, since the energy of one that doesn't depends on the basis.", "CCSD(T)": "On BHandHLYP's determinant of the same state, in x2c-QZVPPall with diffuse s to f functions (on H, x2c-TZVPPall with diffuse s and p). The empty orbitals are cut to the natural ones with fillings over about 10⁻⁴, and MP2 adds the rest. The valence is correlated, with the outer core of groups 1 to 12 and the filled d shell of groups 13 and 14. It isn't extrapolated to a complete basis.", "shared_terms": "Every method's value includes the same spin–orbit shift, from two-component X2C with Boettger's screening, in a split-valence basis, with 30% exact and 70% non-collinear Slater exchange, whose spin part is scaled where a transition metal's spin would otherwise change. In tests that scaling itself lowered a state by up to 0.14 eV (2% of an ionisation energy), and which states had it isn't recorded. The shift can also miss much of a degenerate level's lowering, which matters most in small radicals of heavy metals. Adiabatic values and thresholds are for 0 K, with the same unscaled zero-point energies. Vertical ones have none. An affinity is positive where the anion lies below the neutral.", "neutrals_whose_search_was_refined_in_PBE0-D3(BJ)_in_dft": ["TaCl2"]}, "checks_against_measurements": ["On 24 measured vertical ionisation energies of transition metals' compounds (d⁰ and d¹⁰ halides and oxides, metallocenes and two carbonyls), ωB97M-V is off by a mean of 0.22 eV (2.3%), which passes the limit of 5% that was set beforehand, as do its trends. It had no case like this one, so this counts as unchecked.", "On 23 measured adiabatic ionisation energies of transition metals' compounds (small oxides, carbonyls, Cp compounds and three monofluorides), ωB97M-V is off by a mean of 0.22 eV (2.9%), which passes the limit of 5% that was set beforehand, as do its trends. It had no case like this one, so this counts as unchecked.", "On 36 measured adiabatic electron affinities of transition metals' compounds (mostly oxides and carbonyls, with only two halides), ωB97M-V is off by a mean of 0.20 eV (9.8%), which passes the limit of 12% that was set beforehand, as do its trends. It had no case like this one, so this counts as unchecked.", "On 14 measured vertical detachment energies (two thirds of them of metal halides' closed-shell anions), ωB97M-V is off by a mean of 0.13 eV (2.7%), but that is too few to judge. It gave no value for 1 more. Its mean signed error is -2.0%, and its largest is 0.22 eV. Its differences between related molecules are 17% off, and 5 of the 5 that are clearly not zero have the right sign. The other methods' mean errors are PBE0-D3(BJ) 11.1% on 14, r²SCAN-D4 15.0% on 14, B2GP-PLYP-D3(BJ) 5.4% on 14, CCSD(T) 1.2% on 14.", "On 16 measured thresholds of dissociative ionisation (of halomethanes, three hydrides and three carbonyls), ωB97M-V is off by a mean of 0.25 eV (2.1%), which passes the limit of 3% that was set beforehand, as do its trends. It had no case like this one, so this counts as unchecked.", "Vertical affinities and the other thresholds have no check of their own."], "check_of_the_search": "120 of these molecules, of up to 25 atoms, were drawn at random and calculated again from other starts, with twice the search. Of 63 main-group ones, 59 kept their ionisation energies and adiabatic affinity within 0.05 eV (about 0.5% of an ionisation energy), and in 1 a value changed by over 0.2 eV or only one search found the ion. Of 57 with a transition metal, 54 kept their ionisation energies and adiabatic affinity within 0.05 eV (about 0.5% of an ionisation energy), and in none a value changed by over 0.2 eV or only one search found the ion.", "check_in_a_second_code": "Psi4 1.11 repeated ωB97M-V's single points for 56 small molecules drawn at random, from its own first guess and with no search for the electronic state. Of 99 adiabatic ionisation energies and affinities, 88 agree within 0.02 eV (about 0.2% of an ionisation energy, or 1% of an affinity), and 9 differ by over 0.1 eV. In 8 of those Psi4's total energies are the higher, as they would be if it stopped in a higher state. The median difference is 0.3 meV. ", "doubts": ["Some of these results are doubtful; see the notes after them."], "ionisation": {"vertical_ionisation_energy": {"eV": {"ωB97M-V": 8.1, "PBE0-D3(BJ)": 8.1, "r²SCAN-D4": 8.04, "B2GP-PLYP-D3(BJ)": 7.99, "CCSD(T)": 8.05}, "agreement": "They agree on its sign, and span 0.11 eV (1% of ωB97M-V's).", "of_which_eV": {"spin–orbit": -0.02}}, "adiabatic_ionisation_energy": {"eV": {"ωB97M-V": 7.83, "PBE0-D3(BJ)": 7.81, "r²SCAN-D4": 7.76, "B2GP-PLYP-D3(BJ)": 7.75, "CCSD(T)": 7.85}, "agreement": "They agree on its sign, and span 0.10 eV (1% of ωB97M-V's).", "of_which_eV": {"zero-point": 0.03, "spin–orbit": -0.02}}, "the_ion's_relaxation_from_the_neutral's_structure_in_ωB97M-V_eV": -0.29, "the_orbital_that_is_emptied_in_ωB97M-V": {"percent_on": {"Ta 5d": 93}, "rms_radius_Å": 1.3, "without_that_electron_it_is_a": "doublet"}}, "attachment": {"vertical_electron_affinity": {"eV": {"ωB97M-V": 1.0, "PBE0-D3(BJ)": 0.88, "r²SCAN-D4": 0.94, "B2GP-PLYP-D3(BJ)": 1.03, "CCSD(T)": 1.1}, "agreement": "They agree on its sign, and span 0.22 eV (22% of ωB97M-V's).", "of_which_eV": {"spin–orbit": 0.08}}, "adiabatic_electron_affinity": {"eV": {"ωB97M-V": 1.09, "PBE0-D3(BJ)": 1.14, "r²SCAN-D4": 1.1, "B2GP-PLYP-D3(BJ)": 1.01, "CCSD(T)": 1.07}, "agreement": "They agree on its sign, and span 0.13 eV (12% of ωB97M-V's).", "of_which_eV": {"zero-point": 0.04, "spin–orbit": -0.02}}, "anion's_vertical_detachment_energy": {"eV": {"ωB97M-V": 1.48, "PBE0-D3(BJ)": 1.55, "r²SCAN-D4": 1.51, "B2GP-PLYP-D3(BJ)": 1.41, "CCSD(T)": 1.45}, "agreement": "They agree on its sign, and span 0.14 eV (9% of ωB97M-V's).", "of_which_eV": {"spin–orbit": -0.02}}, "the_ion's_relaxation_from_the_neutral's_structure_in_ωB97M-V_eV": -0.15, "the_extra_electron's_orbital_in_the_relaxed_anion_in_ωB97M-V": {"percent_on": {"Ta 5d": 83, "Cl 3p": 12, "beyond the free atoms' filled and partly filled shells": 5}, "rms_radius_Å": 1.5, "without_that_electron_it_is_a": "triplet"}}, "breaking": {"a_threshold_is": "The least energy that an electron has to bring, for two parts at rest in their lowest forms. An ion can appear later than that, since no barrier or rate of breaking is calculated, and attachment happens only at the molecule's resonances, which aren't calculated either. A negative threshold means that the step gives out energy. To break a bond into neutrals or an ion pair, an electron usually has to excite the molecule first, which can take several eV more than the energy given. Only the breaks that are listed were calculated, and another, such as one within a ligand or the loss of H2 or HX, may need less.", "breaks": [{"parts": [{"species": "TaCl2", "name": "tantalum dichloride", "spins": {"TaCl2": "quartet", "TaCl2⁺": "triplet", "TaCl2⁻": "triplet"}, "in_ωB97M-V_eV": {"adiabatic ionisation energy": 7.72, "adiabatic electron affinity": 1.7}}, {"species": "H", "name": "hydrogen atom", "spins": {"H": "doublet", "H⁺": "singlet", "H⁻": "singlet"}, "in_ωB97M-V_eV": {"adiabatic ionisation energy": 13.45, "adiabatic electron affinity": 0.76}}], "thresholds": [{"bond dissociation energy at 0 K": "TaHCl2 → TaCl2 + H", "eV": {"ωB97M-V": 3.15, "PBE0-D3(BJ)": 2.97, "r²SCAN-D4": 3.04, "B2GP-PLYP-D3(BJ)": 3.01, "CCSD(T)": 3.05}, "agreement": "They agree on its sign, and span 0.18 eV (6% of ωB97M-V's).", "of_which_eV": {"zero-point": -0.16, "spin–orbit": 0.01}}, {"dissociative ionisation": "e⁻ + TaHCl2 → TaCl2⁺ + H + 2 e⁻", "eV": {"ωB97M-V": 10.87, "PBE0-D3(BJ)": 10.73, "r²SCAN-D4": 10.74, "B2GP-PLYP-D3(BJ)": 10.72, "CCSD(T)": 10.87}, "agreement": "They agree on its sign, and span 0.15 eV (1% of ωB97M-V's).", "of_which_eV": {"zero-point": -0.15, "spin–orbit": -0.1}, "dissociation_energy_of_TaHCl2⁺_into_these_in_ωB97M-V_eV": 3.04}, {"dissociative ionisation": "e⁻ + TaHCl2 → TaCl2 + H⁺ + 2 e⁻", "eV": {"ωB97M-V": 16.6, "PBE0-D3(BJ)": 16.61, "r²SCAN-D4": 16.65, "B2GP-PLYP-D3(BJ)": 16.59, "CCSD(T)": 16.65}, "agreement": "They agree on its sign, and span 0.06 eV (0% of ωB97M-V's).", "of_which_eV": {"zero-point": -0.16, "spin–orbit": 0.01}, "dissociation_energy_of_TaHCl2⁺_into_these_in_ωB97M-V_eV": 8.77}, {"dissociative attachment": "e⁻ + TaHCl2 → TaCl2⁻ + H", "eV": {"ωB97M-V": 1.45, "PBE0-D3(BJ)": 1.63, "r²SCAN-D4": 1.85, "B2GP-PLYP-D3(BJ)": 1.45, "CCSD(T)": 1.43}, "agreement": "They agree on its sign, and span 0.42 eV (29% of ωB97M-V's).", "of_which_eV": {"zero-point": -0.17, "spin–orbit": -0.05}, "dissociation_energy_of_TaHCl2⁻_into_these_in_ωB97M-V_eV": 2.55}, {"dissociative attachment": "e⁻ + TaHCl2 → TaCl2 + H⁻", "eV": {"ωB97M-V": 2.39, "PBE0-D3(BJ)": 2.39, "r²SCAN-D4": 2.37, "B2GP-PLYP-D3(BJ)": 2.5, "CCSD(T)": 2.33}, "agreement": "They agree on its sign, and span 0.17 eV (7% of ωB97M-V's).", "of_which_eV": {"zero-point": -0.16, "spin–orbit": 0.01}, "dissociation_energy_of_TaHCl2⁻_into_these_in_ωB97M-V_eV": 3.48}, {"ion pair": "e⁻ + TaHCl2 → TaCl2⁺ + H⁻ + e⁻", "eV": {"ωB97M-V": 10.11, "PBE0-D3(BJ)": 10.15, "r²SCAN-D4": 10.06, "B2GP-PLYP-D3(BJ)": 10.21, "CCSD(T)": 10.15}, "agreement": "They agree on its sign, and span 0.15 eV (1% of ωB97M-V's).", "of_which_eV": {"zero-point": -0.15, "spin–orbit": -0.1}}]}, {"parts": [{"species": "TaHCl", "name": "chlorohydridotantalum", "spins": {"TaHCl": "quartet", "TaHCl⁺": "triplet", "TaHCl⁻": "triplet"}, "in_ωB97M-V_eV": {"adiabatic ionisation energy": 7.44, "adiabatic electron affinity": 1.48}}, {"species": "Cl", "name": "chlorine atom", "spins": {"Cl": "doublet", "Cl⁺": "triplet", "Cl⁻": "singlet"}, "in_ωB97M-V_eV": {"adiabatic ionisation energy": 12.99, "adiabatic electron affinity": 3.59}}], "thresholds": [{"bond dissociation energy at 0 K": "TaHCl2 → TaHCl + Cl", "eV": {"ωB97M-V": 5.3, "PBE0-D3(BJ)": 5.23, "r²SCAN-D4": 5.33, "B2GP-PLYP-D3(BJ)": 5.33, "CCSD(T)": 5.27}, "agreement": "They agree on its sign, and span 0.10 eV (2% of ωB97M-V's).", "of_which_eV": {"zero-point": -0.06, "spin–orbit": -0.06}}, {"dissociative ionisation": "e⁻ + TaHCl2 → TaHCl⁺ + Cl + 2 e⁻", "eV": {"ωB97M-V": 12.74, "PBE0-D3(BJ)": 12.72, "r²SCAN-D4": 12.79, "B2GP-PLYP-D3(BJ)": 12.73, "CCSD(T)": 12.75}, "agreement": "They agree on its sign, and span 0.07 eV (1% of ωB97M-V's).", "of_which_eV": {"zero-point": -0.03, "spin–orbit": -0.08}, "dissociation_energy_of_TaHCl2⁺_into_these_in_ωB97M-V_eV": 4.91}, {"dissociative ionisation": "e⁻ + TaHCl2 → TaHCl + Cl⁺ + 2 e⁻", "eV": {"ωB97M-V": 18.29, "PBE0-D3(BJ)": 18.21, "r²SCAN-D4": 18.36, "B2GP-PLYP-D3(BJ)": 18.22, "CCSD(T)": 18.17}, "agreement": "They agree on its sign, and span 0.19 eV (1% of ωB97M-V's).", "of_which_eV": {"zero-point": -0.06, "spin–orbit": -0.04}, "dissociation_energy_of_TaHCl2⁺_into_these_in_ωB97M-V_eV": 10.45}, {"dissociative attachment": "e⁻ + TaHCl2 → TaHCl⁻ + Cl", "eV": {"ωB97M-V": 3.82, "PBE0-D3(BJ)": 4.06, "r²SCAN-D4": 4.24, "B2GP-PLYP-D3(BJ)": 3.94, "CCSD(T)": 3.81}, "agreement": "They agree on its sign, and span 0.43 eV (11% of ωB97M-V's).", "of_which_eV": {"zero-point": -0.08, "spin–orbit": -0.29}, "dissociation_energy_of_TaHCl2⁻_into_these_in_ωB97M-V_eV": 4.92}, {"dissociative attachment": "e⁻ + TaHCl2 → TaHCl + Cl⁻", "eV": {"ωB97M-V": 1.71, "PBE0-D3(BJ)": 1.72, "r²SCAN-D4": 1.76, "B2GP-PLYP-D3(BJ)": 1.82, "CCSD(T)": 1.75}, "agreement": "They agree on its sign, and span 0.11 eV (6% of ωB97M-V's).", "of_which_eV": {"zero-point": -0.06, "spin–orbit": -0.02}, "dissociation_energy_of_TaHCl2⁻_into_these_in_ωB97M-V_eV": 2.81}, {"ion pair": "e⁻ + TaHCl2 → TaHCl⁺ + Cl⁻ + e⁻", "eV": {"ωB97M-V": 9.15, "PBE0-D3(BJ)": 9.2, "r²SCAN-D4": 9.22, "B2GP-PLYP-D3(BJ)": 9.22, "CCSD(T)": 9.23}, "agreement": "They agree on its sign, and span 0.08 eV (1% of ωB97M-V's).", "of_which_eV": {"zero-point": -0.03, "spin–orbit": -0.04}}]}], "notes": ["In ωB97M-V the lowest dissociative ionisation here is e⁻ + TaHCl2 → TaCl2⁺ + H + 2 e⁻, at 10.87 eV. It's the lowest in the other methods too.", "In ωB97M-V the lowest dissociative attachment here is e⁻ + TaHCl2 → TaCl2⁻ + H, at 1.45 eV. Another is lower in r²SCAN-D4."]}, "structures": [{"species": "TaHCl2", "spin": "triplet", "⟨S²⟩_in_ωB97M-V": 2.0, "spins_relaxed": ["singlet", "triplet"], "electronic_energies_of_other_low_spins_over_this_one_eV": {"singlet": {"ωB97M-V": 0.19, "PBE0-D3(BJ)": 0.25, "r²SCAN-D4": 0.14, "B2GP-PLYP-D3(BJ)": 0.2, "note": "This is a mixture of spins (⟨S²⟩ is 0.84 in ωB97M-V), so the pure singlet's gap may differ much. It's probably about twice as large."}}, "starts_relaxed": {"by the learned potential": 34, "by DFT": 10}, "in_ωB97X-D3(BJ)": {"parts": [{"part": "Ta", "count": 1, "Hirshfeld_charge_e": 0.44, "Hirshfeld_spin": 1.91}, {"part": "H", "count": 1, "distances_Å": {"Ta–H": 1.76}, "Hirshfeld_charge_e": -0.14, "Hirshfeld_spin": 0.03}, {"part": "Cl", "count": 2, "distances_Å": {"Ta–Cl": 2.28}, "Hirshfeld_charge_e": -0.15, "Hirshfeld_spin": 0.03}], "angles_degrees": {"Cl–Ta–Cl": [140], "Cl–Ta–H": [110]}, "zero_point_energy_eV": 0.215, "harmonic_wavenumbers_cm⁻¹": "80 167 394 395 522 1904", "atoms_Å": "Ta 0.000 0.000 0.000; H -0.385 0.732 -1.553; Cl -1.817 0.104 1.374; Cl 2.155 -0.744 -0.003"}}, {"species": "TaHCl2⁺", "spin": "doublet", "⟨S²⟩_in_ωB97M-V": 0.75, "spins_relaxed": ["doublet", "quartet"], "starts_relaxed": {"by the learned potential": 40, "by DFT": 10}, "in_ωB97X-D3(BJ)": {"parts": [{"part": "Ta", "count": 1, "Hirshfeld_charge_e": 0.92, "Hirshfeld_spin": 0.97}, {"part": "H", "count": 1, "distances_Å": {"Ta–H": 1.74}, "Hirshfeld_charge_e": -0.06, "Hirshfeld_spin": 0.0}, {"part": "Cl", "count": 2, "distances_Å": {"Ta–Cl": 2.192}, "Hirshfeld_charge_e": 0.07, "Hirshfeld_spin": 0.01}], "angles_degrees": {"Cl–Ta–Cl": [118], "Cl–Ta–H": [111]}, "zero_point_energy_eV": 0.245, "harmonic_wavenumbers_cm⁻¹": "97 289 456 478 620 2016", "atoms_Å": "Ta 0.000 0.000 0.000; H -0.312 0.940 -1.431; Cl -1.376 0.563 1.610; Cl 2.146 -0.041 0.444"}}, {"species": "TaHCl2⁻", "spin": "quartet", "⟨S²⟩_in_ωB97M-V": 3.76, "spins_relaxed": ["doublet", "quartet"], "electronic_energies_of_other_low_spins_over_this_one_eV": {"doublet": {"ωB97M-V": 0.06, "PBE0-D3(BJ)": 0.25, "r²SCAN-D4": 0.15, "B2GP-PLYP-D3(BJ)": 0.05}}, "starts_relaxed": {"by the learned potential": 40, "by DFT": 16}, "in_ωB97X-D3(BJ)": {"parts": [{"part": "Ta", "count": 1, "Hirshfeld_charge_e": -0.04, "Hirshfeld_spin": 2.73}, {"part": "H", "count": 1, "distances_Å": {"Ta–H": 1.83}, "Hirshfeld_charge_e": -0.22, "Hirshfeld_spin": 0.05}, {"part": "Cl", "count": 2, "distances_Å": {"Ta–Cl": 2.4}, "Hirshfeld_charge_e": -0.37, "Hirshfeld_spin": 0.11}], "angles_degrees": {"Cl–Ta–Cl": [123], "Cl–Ta–H": [116, 117]}, "zero_point_energy_eV": 0.178, "harmonic_wavenumbers_cm⁻¹": "64 126 303 312 415 1647", "atoms_Å": "Ta 0.000 0.000 0.000; H -0.309 0.984 -1.512; Cl -1.655 0.144 1.732; Cl 2.274 -0.647 0.409"}}], "notes_on_the_results": {"doubts": ["The doublet of TaHCl2⁻ lies too close to its quartet to be sure of its spin.", "The methods disagree on the spin of TaCl2: the doublet is lower in ωB97M-V, by up to 0.03 eV. The relaxed TaCl2 is taken as the quartet in every method.", "The methods disagree on the spin of TaCl2⁻: the singlet is lower in r²SCAN-D4, by up to 0.10 eV. The relaxed TaCl2⁻ is taken as the triplet in every method.", "The doublet of TaHCl lies too close to its quartet to be sure of its spin.", "The methods disagree on the spin of TaHCl⁻: the quintet is lower in PBE0-D3(BJ) and r²SCAN-D4, by up to 0.13 eV. The relaxed TaHCl⁻ is taken as the triplet in every method."]}, "run_times": ["search over shapes, conformers and spins, with the learned potential OrbMol-v2, 2 runs (3 to 4 atoms): 11 to 13 s each on 4 vCPUs (AMD EPYC, Intel Xeon).", "ωB97X-D3(BJ) relaxations of a neutral species, with its vibrations, and its single points in four functionals and with spin–orbit coupling, and its ions at that structure, its Hartree–Fock orbitals and its dipole in small fields, in PySCF, 5 runs (1 to 4 atoms): 6 to 741 s each on 4 vCPUs (AMD EPYC).", "CCSD(T) in a quadruple-zeta basis, in PySCF, 15 runs (3 to 4 atoms): 76 to 518 s each on 8 vCPUs (AMD EPYC, Intel Xeon).", "search over the ions' shapes, conformers and spins, with the learned potential OrbMol-v2, 3 runs (3 to 4 atoms): 19 to 26 s each on 4 vCPUs (AMD EPYC, Intel Xeon).", "ωB97X-D3(BJ) relaxations of a cation, with its vibrations, and its single points in four functionals and with spin–orbit coupling, in PySCF, 5 runs (1 to 4 atoms): 4 to 596 s each on 4 vCPUs (AMD EPYC, Intel Xeon).", "ωB97X-D3(BJ) relaxations of an anion, with its vibrations, and its single points in four functionals and with spin–orbit coupling, in PySCF, 5 runs (1 to 4 atoms): 4 to 783 s each on 4 vCPUs (AMD EPYC).", "CCSD(T) in a quadruple-zeta basis, in PySCF, 6 runs (1 atoms): 4 to 10 s each on 4 vCPUs (AMD EPYC)."]}